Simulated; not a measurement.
{"formula": "Sc7Pd2Se2", "space_group": "Imm2", "property": "electric field gradients and quadrupole couplings", "method": {"name": "r²SCAN", "program": "dft", "known_error": "In our tests on 74 crystals, 83 quadrupole couplings of various elements lay typically 10% from the measured ones, and within 25% four times in five, though small ones can be far off."}, "notes": ["The gradients are for atoms at rest. Vzz is the tensor's principal value of largest size. A coupling is the size of eQVzz/h, for the isotope's tabulated quadrupole moment Q (Stone, IAEA, INDC(NDS)-0833, 2021). A site's number counts its element's sites in the structure's order."], "caution": "Some of these results are doubtful; see the notes after them.", "values": {"sites": {"Sc1": {"Vzz_1e21_V_per_m2": 3.48, "asymmetry": 0.44, "Vzz_axis": "along c (towards a neighbouring Se)", "isotope": "45Sc", "quadrupole_coupling_size_MHz": 18.5, "highest_NQR_line_MHz": 3.88}, "Sc2": {"Vzz_1e21_V_per_m2": -2.11, "asymmetry": 0.73, "Vzz_axis": "along b", "isotope": "45Sc", "quadrupole_coupling_size_MHz": 11.2, "highest_NQR_line_MHz": 2.27}, "Sc3": {"Vzz_1e21_V_per_m2": 2.64, "asymmetry": 0.27, "Vzz_axis": "at 65° to its shortest bond (to Pd)", "isotope": "45Sc", "quadrupole_coupling_size_MHz": 14.0, "highest_NQR_line_MHz": 2.99}, "Sc4": {"Vzz_1e21_V_per_m2": -0.41, "asymmetry": 0.47, "Vzz_axis": "along c", "isotope": "45Sc", "quadrupole_coupling_size_MHz": 2.19, "highest_NQR_line_MHz": 0.458}, "Pd": {"Vzz_1e21_V_per_m2": null}, "Se1": {"Vzz_1e21_V_per_m2": -5.23, "asymmetry": 0.67}, "Se2": {"Vzz_1e21_V_per_m2": -0.74, "asymmetry": 0.08}}}, "structure": {"cell": {"a": 3.669, "b": 14.144, "c": 8.776}, "sites": [["Sc", "2a", 0, 0, 0], ["Sc", "4d", 0, 0.1206, 0.4053], ["Sc", "4d", 0, 0.3198, 0.6203], ["Sc", "4d", 0, 0.3645, 0.2527], ["Pd", "4d", 0, 0.238, 0.9253], ["Se", "2a", 0, 0, 0.6548], ["Se", "2b", 0, 0.5, 0.754]], "relaxed_in": "r²SCAN", "starting_structure": "a calculated one, made by putting other elements into a structure from the Materials Project or the Crystallography Open Database and relaxing it with the learned potential PET-OMat"}, "ground_state": {"method": "r²SCAN", "program": "dft", "energy_above_hull_meV_per_atom": 10, "magnetic_order": "none"}, "notes_on_the_results": {"notes": ["In 10²¹ V/m², Vzz comes out as +11.9 (asymmetry 0.80) at Pd. That isn't given as a value, since it's what is left of large parts that cancel, on which our codes have disagreed.", "At Se1 and Se2, a coarser mesh of k-points may change the gradient by up to a quarter, or by 0.04 × 10²¹ V/m² where it is small."]}, "run_times": {"this_property": ["r²SCAN single point with electric field gradients, 2 runs (11 atoms): 20 s (432 k-points) and 30 s (864 k-points) on 16 vCPUs (AMD EPYC)."]}}